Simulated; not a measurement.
{"material": "amorphous Ca₇₀Zr₂₀Fe₁₀", "nominal_atomic_percent": {"Ca": 70.0, "Fe": 10.0, "Zr": 20.0}, "how_its_cells_were_made": "The learned potential PET-OMat-S 1.0 cooled 6 melts of about 100 atoms (starting temperature 1700 to 2100 K) at 19 to 23 K/ps, with its pressure corrected to DFT's, to 45% of their starting temperature, and then to 300 K in a few ps. VASP, in r²SCAN at one k-point, with collinear spin from a ferromagnetic start, then relaxed each glass's atoms and volume at 0 K. So fast a quench leaves more disorder than a real glass has, and the composition may really crystallise or unmix.", "caution": "Some of these results are doubtful; see the notes after them.", "cell": "Number 4 of 6. One cell's values scatter about the glass's.", "atoms_in_the_cell": {"Ca": 70, "Fe": 10, "Zr": 20}, "structure": {"method": "A learned potential's quench, relaxed in r²SCAN by VASP.", "cubic_cell_side_angstrom": 15.341, "positions_angstrom": {"Ca": [[8.04, 5.84, 10.29], [8.33, 9.71, 9.79], [13.51, 5.69, 7.9], [14.16, 9.66, 14.02], [10.73, 3.36, 8.97], [14.87, 12.41, 0.67], [6.46, 2.87, 1.16], [12.51, 1.81, 13.1], [11.14, 11.43, 0.09], [14.8, 3.02, 10.26], [5.69, 1.5, 5.72], [4.4, 4.68, 8.26], [0.05, 12.01, 4.18], [4.19, 11.37, 3.61], [2.64, 2.17, 3.47], [2.96, 14.18, 5.38], [4.6, 14.83, 1.59], [11.93, 15.25, 9.89], [9.27, 1.49, 3.74], [9.5, 0.34, 7.02], [1.38, 7.76, 8.77], [8.99, 5.31, 14.55], [1.59, 9.28, 1.65], [4.71, 14.42, 8.58], [13.97, 13.84, 12.85], [3.39, 1.74, 11.06], [2.1, 11.3, 7.62], [2.6, 8.74, 13.02], [2.25, 5.28, 11.53], [10.53, 8.55, 12.7], [14.36, 7.22, 11.54], [6.71, 7.34, 6.81], [0.91, 14.63, 9.95], [10.37, 2.2, 0.46], [9.9, 8.18, 1.09], [8.24, 4.08, 6.56], [13.19, 9.54, 8.36], [7.87, 11.59, 13.2], [10.13, 12.04, 7.17], [4.46, 11.26, 15.11], [2.05, 5.84, 2.71], [8.63, 9.58, 4.76], [11.61, 11.65, 10.98], [15.0, 8.52, 5.3], [10.37, 7.27, 7.35], [4.82, 8.16, 9.95], [7.65, 11.08, 1.63], [5.62, 8.02, 2.23], [2.3, 13.98, 13.72], [4.0, 5.64, 15.19], [11.53, 5.13, 11.93], [6.86, 2.03, 9.36], [7.12, 13.57, 4.77], [5.73, 4.07, 12.59], [5.97, 15.18, 13.12], [5.1, 4.89, 4.42], [1.96, 1.77, 7.37], [3.42, 8.25, 5.54], [5.86, 11.07, 7.28], [13.25, 1.93, 6.74], [0.41, 11.03, 10.94], [13.95, 13.14, 7.44], [8.16, 13.74, 10.09], [4.51, 11.69, 11.18], [8.7, 5.62, 3.35], [10.32, 14.32, 13.36], [6.56, 8.15, 13.47], [8.23, 14.52, 0.95], [1.16, 5.08, 6.09], [8.96, 2.21, 12.25]], "Fe": [[1.54, 0.73, 0.27], [15.18, 1.45, 2.56], [13.96, 14.35, 2.74], [13.29, 2.95, 0.86], [10.86, 10.11, 2.98], [12.0, 4.41, 14.82], [14.34, 5.13, 0.78], [13.52, 5.91, 4.85], [12.65, 12.26, 2.75], [1.73, 4.12, 13.99]], "Zr": [[10.18, 12.54, 3.39], [15.05, 0.27, 4.71], [0.81, 1.69, 13.31], [0.65, 6.53, 14.91], [14.48, 3.83, 3.66], [13.08, 9.54, 2.06], [3.43, 2.2, 14.7], [1.33, 14.65, 2.31], [14.33, 0.52, 0.35], [11.62, 4.4, 5.08], [11.65, 7.53, 4.1], [11.9, 4.9, 2.13], [0.82, 3.2, 0.84], [14.42, 4.3, 13.68], [11.8, 14.55, 1.44], [12.23, 10.72, 4.89], [12.79, 6.81, 15.08], [14.36, 6.82, 2.54], [12.6, 1.67, 3.18], [12.15, 14.26, 4.69]]}}, "density": {"method": "The volume that VASP's r²SCAN gave after the learned potential's quench.", "known_error": "Against 31 measured amorphous metals it was 3% high on average, and its root-mean-square error in a change was 9%.", "g_per_cm3": 2.39}, "notes_on_the_results": {"caution": ["Some or all of this alloy's cells have partly unmixed, into domains about as wide as a cell. So the values can depend on the cell's size, and needn't be a uniform glass's."]}}